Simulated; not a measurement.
{"title": "SiCl₃CH₃(g) → SiCl₂CH₃* + Cl*, at two neighbouring atoms of a step's edge (bare Si and bare Si) on otherwise H-covered 4H-SiC(000-1) with bilayer steps", "sort": "dissociative adsorption", "process": "epitaxy on 4H-SiC from the vapour, or its doping, pretreatment or contamination", "equation": "SiCl₃CH₃(g) → SiCl₂CH₃* + Cl*", "surface": "H-covered 4H-SiC(000-1) with bilayer steps: the face that ends in C, with a strip of the top bilayer, four zigzag chains wide, that runs along ⟨11-20⟩ and repeats every eight. The slab is two atomic layers thinner between the strips. The site is at the edge that ends in atoms with one dangling bond each. At the other edge, a top atom of Si is bonded to the lower terrace, and one of C bears two H. The terraces are far narrower than an off-axis wafer's, and only one of the polytype's two sorts of bilayer is on top. Each dangling bond bears H, except at the reacting site. The site is two neighbouring atoms of a step's edge (Si and Si), which are bare. What it costs to uncover a site isn't counted. In the equation, * marks a group on the surface.", "molecules": ["methyltrichlorosilane"], "series": [{"series": "dissociative adsorption, as the face changes (reaction: SiCl₃CH₃(g) → SiCl₂CH₃* + Cl*; crystal: 4H-SiC; cover of the other sites: H)", "what_changes": "the face", "here": "(000-1) with bilayer steps, at two neighbouring atoms of a step's edge (bare Si and bare Si)"}, {"series": "dissociative adsorption, as the reaction changes (crystal: 4H-SiC; face: (000-1) with bilayer steps; cover of the other sites: H; at two neighbouring atoms of a step's edge (bare Si and bare Si))", "what_changes": "the reaction", "here": "SiCl₃CH₃(g) → SiCl₂CH₃* + Cl*"}, {"series": "dissociative adsorption, as the site changes (reaction: SiCl₃CH₃(g) → SiCl₂CH₃* + Cl*; crystal: 4H-SiC; face: (000-1) with bilayer steps; cover of the other sites: H)", "what_changes": "the site", "here": "at two neighbouring atoms of a step's edge (bare Si and bare Si)"}], "method": {"slab": "The slab has 6 atomic layers, and was built at the bulk's r²SCAN+rVV10 lattice constants. Its lowest two layers are held, as is the underside's ending of H. The top's reconstruction and cover were chosen, and weren't tested against others. For this record DFT relaxed all but the 96 held atoms of the slab's 230 (Si₈₀C₈₀H₇₀), in a periodic cell of 12.30 by 21.30 Å at 90° (2.62 nm²) that is 25 Å high.", "dft": "Plane-wave PAW DFT in our DFT code, with a cutoff of 510 eV (around which the plane waves fade out), the single k-point (0.25, 0.25), Gaussian smearing of 0.02 eV and a dipole correction. Each gas is one molecule in a box, at the same cutoff. Structures were converged on r²SCAN+rVV10's own forces, to 0.03 eV/Å unless a doubt says otherwise, by our optimiser, in which a learned potential only chooses the next point. Each energy is then a single point with a search for lower electronic states, magnetic ones included. The values in HSE06-D3(BJ), rev-vdW-DF2 and RPBE are such single points on r²SCAN+rVV10's structures, and not those methods' own minima or saddles. RPBE has no dispersion term, so can put a state that dispersion binds, as it does a large adsorbed molecule, far too high.", "search": "Paths were searched with the potential PET-MAD (PET-MAD-S 1.6, learned from r²SCAN without spin), with D3(BJ) added. From 2 choices of reacting atoms it relaxed 104 poses with the bonds half made, tried to climb from 10 of them to saddles, and drove the bonds from 10 other starts, and found 9 paths, repeats included. One of the lowest paths was then tried in DFT. Each saddle has a negative curvature in DFT, and was followed down on both sides. A lower path, or another reaction altogether, may exist. Any barrier between the gas and the path's start wasn't searched for in DFT.", "zero_point_terms": "They are harmonic, from the vibrations of 18 atoms at and around the reacting bonds, with all the others held. Each is for r²SCAN+rVV10's own states, and needn't suit a method whose value is between others.", "warnings": "The optimiser's points go through the program's interface for dynamics, which can warn of a trajectory's energy whenever the search jumps to an unrelated structure. A real change of electronic state at a given structure shows against its single point, and is then listed as a doubt."}, "known_errors": ["This sort of step missed our check against measurements. Against 3 measured activation energies of hydrides' and HCl's sticking on Si(001) and Ge(001), with zero-point terms added and the lowest of our mechanisms for each, r²SCAN+rVV10 was off by 0.33 eV on average (98% of their mean size), and too low in each. On the same structures the error was 0.26 eV (77%) in HSE06-D3(BJ), 0.21 eV (62%) in rev-vdW-DF2, 0.19 eV (57%) in RPBE. An apparent activation energy of sticking is only a rough measure of the saddle's energy from the gas.", "In 94 random steps of this kind, a second search with two to four times the tries found a path more than 0.1 eV lower, or one with no barrier, in 6, where barriers averaged 1.0 eV. Six slower ones hadn't ended, and neither search can find a mechanism that wasn't among its routes.", "On our structures, mostly of non-metals, VASP's single points repeated 133 of r²SCAN+rVV10's barriers to 0.008 eV on average (1% of their mean size), and 159 reaction energies to 0.012 eV (1%). A finer k-mesh moved such values by under 0.01 eV on average (under 1%), and by 0.17 eV at most.", "Energies are electronic ones, extrapolated to no smearing, with no zero-point, thermal or entropy terms and no spin–orbit coupling. They hold for this slab and coverage, and the slab's size wasn't varied for this case."], "doubts": ["Some of these results are doubtful; see the notes after them."], "reacting_bonds": {"site_and_mechanism": "SiCl₂CH₃ goes to a surface Si atom and Cl to the other", "bonds_to_form": ["Si231–Si18", "Cl236–Si19"], "bonds_to_break": ["Si231–Cl236"]}, "outcome": "One saddle was found on the path.", "values": [{"quantity": "barrier", "definition": "The energy of the saddle less that of the adsorbed complex. The path itself starts 0.47 eV above the latter, and no barrier between those two was calculated.", "eV": {"r²SCAN+rVV10": 0.48, "HSE06-D3(BJ)": 0.34, "rev-vdW-DF2": 0.21, "RPBE": 0.56}, "agreement": "The slab's 3 methods with dispersion span 0.27 eV, or 56% of r²SCAN+rVV10's value.", "zero_point_term_to_add_eV": {"r²SCAN+rVV10": -0.02}}, {"quantity": "saddle's energy from the gas", "definition": "The energy of the saddle less that of the reactants apart. It's negative where the saddle lies below the gas's level.", "eV": {"r²SCAN+rVV10": 0.06, "HSE06-D3(BJ)": -0.25, "rev-vdW-DF2": -0.22, "RPBE": 0.71}, "agreement": "The slab's 3 methods with dispersion disagree on the sign, and span 0.31 eV. RPBE, without dispersion, has the same sign as r²SCAN+rVV10.", "zero_point_term_to_add_eV": {"r²SCAN+rVV10": -0.01}}, {"quantity": "reverse barrier", "definition": "The energy of the saddle less that of the path's end.", "eV": {"r²SCAN+rVV10": 2.86, "HSE06-D3(BJ)": 3.04, "rev-vdW-DF2": 2.63, "RPBE": 2.25}, "agreement": "The slab's 3 methods with dispersion span 0.41 eV, or 14% of r²SCAN+rVV10's value.", "zero_point_term_to_add_eV": {"r²SCAN+rVV10": -0.07}}, {"quantity": "largest rise", "definition": "Each method's own largest rise from one state to a later one, between the reactants and the products, among the states that it calculated. In r²SCAN+rVV10 it's from the adsorbed complex to the saddle.", "eV": {"r²SCAN+rVV10": 0.48, "HSE06-D3(BJ)": 0.34, "rev-vdW-DF2": 0.21, "RPBE": 0.71}, "agreement": "The slab's 3 methods with dispersion span 0.27 eV, or 56% of r²SCAN+rVV10's value.", "zero_point_term_to_add_eV": {"r²SCAN+rVV10": -0.02}}, {"quantity": "adsorption energy", "definition": "The energy of the adsorbed complex less that of the reactants apart. It's negative where the gas binds, before it reacts. Only places near the reacting sites were searched.", "eV": {"r²SCAN+rVV10": -0.42, "HSE06-D3(BJ)": -0.59, "rev-vdW-DF2": -0.43, "RPBE": 0.15}, "agreement": "The slab's 3 methods with dispersion agree on the sign, and span 0.17 eV, or 40% of r²SCAN+rVV10's value. RPBE, without dispersion, has the opposite sign to r²SCAN+rVV10.", "zero_point_term_to_add_eV": {"r²SCAN+rVV10": 0.01}}, {"quantity": "reaction energy", "definition": "The energy of the path's end less that of the reactants apart. It's negative where the step releases energy. The product is the minimum in which this path ends, and may not be the lowest.", "eV": {"r²SCAN+rVV10": -2.8, "HSE06-D3(BJ)": -3.29, "rev-vdW-DF2": -2.85, "RPBE": -1.54}, "agreement": "The slab's 3 methods with dispersion agree on the sign, and span 0.49 eV, or 18% of r²SCAN+rVV10's value. RPBE, without dispersion, has the same sign as r²SCAN+rVV10.", "zero_point_term_to_add_eV": {"r²SCAN+rVV10": 0.06}}, {"quantity": "reaction energy to the lowest product found", "definition": "The same equation's energy, to the lowest product of a separate search over sites and conformers, which a learned potential proposed and DFT relaxed. No path to that product was calculated. This case's series take this value. Its route or site, before it relaxed: SiCl₂CH₃ goes to a surface Si atom and Cl to the other. In it Si18 is bonded to C1, C2, C46 and Si231; Si19 is bonded to C3, C2, C47 and Cl236; Si231 is bonded to C232, Cl238, Cl237 and Si18; Cl236 is bonded to Si19.", "eV": {"r²SCAN+rVV10": -2.88, "HSE06-D3(BJ)": -3.35, "rev-vdW-DF2": -2.91, "RPBE": -1.58}, "agreement": "The slab's 3 methods with dispersion agree on the sign, and span 0.47 eV, or 16% of r²SCAN+rVV10's value. RPBE, without dispersion, has the same sign as r²SCAN+rVV10."}], "rate_constants": {"about": "log₁₀ of rates in s⁻¹ over one saddle at one site, by harmonic transition-state theory. Each takes its method's energies, and r²SCAN+rVV10's quantum vibrations of the atoms that the zero-point terms cover, with those under 50 cm⁻¹ raised to that. The spread is that of the methods with dispersion. It isn't the whole error, since tunnelling, other paths, anharmonic motion and the other atoms' entropy are left out. None is given where a barrier is too low for the theory, or from a molecule that the method binds by under 3kT. They haven't been checked against measurements, and aren't rates of growth or etching.", "tables": [{"of": "From the gas over the saddle. It's for a free site and an ideal gas at 1 Torr, and holds while adsorbed molecules mostly desorb again. None is given where they would mostly fill the site.", "rates": [{"celsius": 1100, "log10_per_second": {"r²SCAN+rVV10": 1.4, "HSE06-D3(BJ)": 2.5, "rev-vdW-DF2": 2.4, "RPBE": -1.0}, "spread_in_decades": 1.1}, {"celsius": 1350, "log10_per_second": {"r²SCAN+rVV10": 1.6, "HSE06-D3(BJ)": 2.5, "rev-vdW-DF2": 2.4, "RPBE": -0.5}, "spread_in_decades": 0.9}, {"celsius": 1600, "log10_per_second": {"r²SCAN+rVV10": 1.7, "HSE06-D3(BJ)": 2.5, "rev-vdW-DF2": 2.5, "RPBE": 0.0}, "spread_in_decades": 0.8}]}, {"of": "From the adsorbed complex over the saddle. The molecule can desorb instead, so this doesn't rank gases by how readily they react.", "rates": [{"celsius": 1100, "log10_per_second": {"r²SCAN+rVV10": 10.9, "HSE06-D3(BJ)": 11.4, "rev-vdW-DF2": 11.9, "RPBE": null}, "spread_in_decades": 1.0}, {"celsius": 1350, "log10_per_second": {"r²SCAN+rVV10": null, "HSE06-D3(BJ)": 11.6, "rev-vdW-DF2": null, "RPBE": null}}, {"celsius": 1600, "log10_per_second": {"r²SCAN+rVV10": null, "HSE06-D3(BJ)": 11.7, "rev-vdW-DF2": null, "RPBE": null}}]}, {"of": "Backwards from the path's end over the saddle.", "rates": [{"celsius": 1100, "log10_per_second": {"r²SCAN+rVV10": 3.9, "HSE06-D3(BJ)": 3.3, "rev-vdW-DF2": 4.8, "RPBE": 6.2}, "spread_in_decades": 1.5}, {"celsius": 1350, "log10_per_second": {"r²SCAN+rVV10": 5.6, "HSE06-D3(BJ)": 5.0, "rev-vdW-DF2": 6.3, "RPBE": 7.4}, "spread_in_decades": 1.3}, {"celsius": 1600, "log10_per_second": {"r²SCAN+rVV10": 6.7, "HSE06-D3(BJ)": 6.3, "rev-vdW-DF2": 7.4, "RPBE": 8.4}, "spread_in_decades": 1.1}]}]}, "notes": ["In the potential, 1 of the 9 paths that were found reached the product with no saddle.", "rev-vdW-DF2's values are less sure, since the program warned of the adsorbed complex (changed order).", "RPBE's values are less sure, since the program warned of the surface before the step and the adsorbed complex (changed order)."], "states": {"about": "All of these are r²SCAN+rVV10's, unless a key names another method. An atom's number is its place in the cell, and a bonded neighbour is any atom within about 1.3 times the sum of the covalent radii, which at a saddle can be a mere contact. Energies count from the surface before the step, with any arriving gas far away. An imaginary wavenumber is from DFT's curvature along a direction that the optimiser's model gave, so its size is a lower limit. Stiff vibrations are the harmonic ones above 1300 cm⁻¹, of the atoms around the reacting bonds alone. Atoms' moments are Hirshfeld's. A slab's gap and edges are those of the whole thin slab at its k-points, surface states and underside included, so they aren't the material's own. Those points omit Γ, so they can overstate even the slab's gap, and serve only to compare states. Where a molecule has no bound empty level, its LUMO is a state of its box. The dipole is the whole cell's, and is positive where its positive end is on top.", "in_order": [{"state": "the surface before the step", "is": "a minimum", "stiff_vibrations_per_cm": [3013, 3014, 3021], "bonded_neighbours_Å": {"Si18": "C1 1.87, C2 1.87, C46 1.88", "Si19": "C3 1.87, C2 1.87, C47 1.88"}, "bader_charges_e": {"Si18": 2.15, "Si19": 2.15}, "moments_muB": {"cell": 2.0, "Si19": 0.6, "Si18": 0.6, "C2": 0.11}, "gap_eV": {"r²SCAN+rVV10": 1.71, "HSE06-D3(BJ)": 2.13}, "band_edges_from_the_vacuum_eV": {"r²SCAN+rVV10": {"highest_filled": -3.64, "lowest_empty": -1.94}, "HSE06-D3(BJ)": {"highest_filled": -3.94, "lowest_empty": -1.81}}, "dipole_e_Å": 2.48}, {"state": "the arriving gas", "is": "a molecule of SiCH₃Cl₃", "lengths_Å": {"Si231–Cl236": 2.04}, "stiff_vibrations_per_cm": [1442, 1444, 3042, 3129, 3130], "bonded_neighbours_Å": {"Si231": "C232 1.84, Cl236 2.04, Cl238 2.04, Cl237 2.04", "Cl236": "Si231 2.04"}, "bader_charges_e": {"Si231": 2.99, "Cl236": -0.78}, "homo_lumo_gap_eV": {"r²SCAN+rVV10": 7.47, "HSE06-D3(BJ)": 8.01}}, {"state": "the adsorbed complex", "is": "a minimum off the path, the lowest that was found with the gas whole, which may lie at another site", "energy_eV": -0.42, "lengths_Å": {"Si231–Cl236": 2.04, "Cl236–H225": 2.84, "H234–H224": 2.28}, "stiff_vibrations_per_cm": [1432, 1440, 3012, 3015, 3017, 3023, 3094, 3118], "bonded_neighbours_Å": {"H224": "C42 1.10", "H225": "C43 1.10", "Si231": "C232 1.83, Cl237 2.04, Cl236 2.04, Cl238 2.04", "H234": "C232 1.09", "Cl236": "Si231 2.04"}, "bader_charges_e": {"H224": 0.0, "H225": 0.02, "Si231": 2.99, "H234": 0.05, "Cl236": -0.78, "sum over the atoms from the gas": -0.04}, "moments_muB": {"cell": 2.0, "Si18": 0.57, "Si19": 0.56, "C2": 0.11}, "gap_eV": {"r²SCAN+rVV10": 1.62, "HSE06-D3(BJ)": 2.06}, "dipole_e_Å": 2.3}, {"state": "the path's start", "is": "a minimum", "energy_eV": 0.05, "lengths_Å": {"Si231–Si18": 3.91, "Cl236–Si19": 2.94, "Si231–Cl236": 2.08}}, {"state": "the saddle", "is": "a saddle", "energy_eV": 0.06, "lengths_Å": {"Si231–Si18": 3.73, "Cl236–Si19": 2.8, "Si231–Cl236": 2.09}, "angles_deg": {"Cl236–Si231–Si18": 76, "Si231–Cl236–Si19": 122}, "imaginary_wavenumber_per_cm": 42, "stiff_vibrations_per_cm": [1418, 1447, 2991, 3015, 3031, 3037, 3107, 3142], "bonded_neighbours_Å": {"Si18": "C1 1.93, C2 1.95, C46 1.98", "Si19": "C2 1.79, C47 1.82, C3 1.82", "Si231": "C232 1.84, Cl237 2.04, Cl238 2.06, Cl236 2.09", "Cl236": "Si231 2.09"}, "bader_charges_e": {"Si18": 1.61, "Si19": 2.72, "Si231": 2.95, "Cl236": -0.78, "sum over the atoms from the gas": -0.07}, "gap_eV": {"r²SCAN+rVV10": 1.08, "HSE06-D3(BJ)": 1.56}, "dipole_e_Å": 2.26}, {"state": "the path's end", "is": "a minimum", "energy_eV": -2.8, "lengths_Å": {"Si231–Si18": 2.47, "Cl236–Si19": 2.11, "Si231–Cl236": 3.34}, "stiff_vibrations_per_cm": [1438, 1452, 3009, 3015, 3031, 3031, 3110, 3146], "bonded_neighbours_Å": {"Si18": "C1 1.87, C2 1.88, C46 1.92, Si231 2.47", "Si19": "C3 1.84, C2 1.85, C47 1.87, Cl236 2.11", "Si231": "C232 1.87, Cl238 2.09, Cl237 2.09, Si18 2.47", "Cl236": "Si19 2.11"}, "bader_charges_e": {"Si18": 2.35, "Si19": 2.92, "Si231": 1.97, "Cl236": -0.8, "sum over the atoms from the gas": -1.07}, "gap_eV": {"r²SCAN+rVV10": 3.27, "HSE06-D3(BJ)": 3.88}, "dipole_e_Å": 1.94}]}, "structures": {"about": "Positions in Å of the reacting groups and the atoms that hold them, with the vacuum along +z. The slab is periodic in its plane, so two bonded atoms may be printed a cell apart. The minima and saddles are r²SCAN+rVV10's.", "the path's start": "C1 1.54 9.74 13.13; C2 4.60 9.70 13.13; C3 7.70 9.72 13.14; Si18 3.05 8.66 12.60; Si19 6.14 9.13 12.42; C46 3.07 8.87 10.64; C47 6.15 8.88 10.62; Si231 4.45 6.09 15.19; C232 3.22 5.09 14.27; H233 3.69 4.16 13.94; H234 2.39 4.85 14.94; H235 2.85 5.66 13.42; Cl236 6.06 6.65 14.01; Cl237 3.71 7.72 16.16; Cl238 5.29 4.91 16.64", "the saddle": "C1 1.54 9.73 13.13; C2 4.60 9.73 13.13; C3 7.70 9.73 13.13; Si18 3.06 8.66 12.61; Si19 6.14 9.12 12.43; C46 3.07 8.87 10.64; C47 6.15 8.88 10.63; Si231 4.42 6.23 15.10; C232 3.21 5.14 14.25; H233 3.75 4.28 13.84; H234 2.49 4.78 14.99; H235 2.70 5.69 13.46; Cl236 6.07 6.76 13.92; Cl237 3.69 7.84 16.11; Cl238 5.33 5.08 16.55", "the path's end": "C1 1.51 9.75 13.13; C2 4.62 9.76 13.13; C3 7.70 9.76 13.12; Si18 3.06 8.86 12.61; Si19 6.17 8.93 12.53; C46 3.07 8.85 10.69; C47 6.15 8.86 10.66; Si231 2.99 7.01 14.24; C232 3.43 5.21 14.01; H233 4.38 5.05 13.51; H234 3.46 4.75 15.00; H235 2.64 4.74 13.44; Cl236 6.25 7.05 13.49; Cl237 1.09 6.83 15.12; Cl238 4.03 7.79 15.88"}, "notes_on_the_results": {"doubts": ["The path's start lies 0.47 eV above the adsorbed complex. No path up to it was converged, so a higher saddle may lie there. Or a much easier way may start from that complex.", "One of the potential's lowest adsorbed complexes reacted as DFT relaxed it, by this step or another, so there may be a way with no barrier, or a deeper well before the saddle.", "The total spin changes between the reactants apart and the path's start. The crossing between the spin states wasn't calculated, and may lie higher or slow the step.", "The single point of the surface before the step has a force of 0.11 eV/Å, where the run that made its structure had 0.02.", "The program warned of the electronic state or energy of the surface before the step (changed order).", "The single point of the adsorbed complex has a force of 0.14 eV/Å, where the run that made its structure had 0.01."]}, "run_times": ["relaxations with the learned potential PET-MAD and D3(BJ) (230 atoms): 50 s on 8 vCPUs (Intel Xeon).", "r²SCAN+rVV10 relaxation in our DFT code, with the learned potential PET-MAD choosing the steps, 11 runs (230 to 238 atoms): 115 to 1,962 s each on 16 vCPUs (AMD EPYC, Intel Xeon).", "r²SCAN+rVV10 single point in our DFT code, with a search for lower electronic states, 14 runs (230 to 238 atoms): 190 to 657 s each on 16 vCPUs (AMD EPYC, Intel Xeon, Intel Xeon 6975P-C).", "search for the step's paths with the learned potential PET-MAD and D3(BJ) (238 atoms): 4,760 s on 16 vCPUs (AMD EPYC).", "r²SCAN+rVV10 relaxation of a molecule in our DFT code, with the learned potential PET-MAD choosing the steps (8 atoms): 47 s on 8 vCPUs (Intel Xeon).", "r²SCAN+rVV10 single point of a molecule in our DFT code, with a search for lower electronic states (8 atoms): 38 s on 8 vCPUs (Intel Xeon).", "r²SCAN+rVV10 search for saddles and their ends in our DFT code, with the learned potential PET-MAD choosing the steps (238 atoms): 3,366 s on 16 vCPUs (Intel Xeon).", "search for the lowest product with the learned potential PET-MAD and D3(BJ) (238 atoms): 691 s on 16 vCPUs (AMD EPYC).", "rev-vdW-DF2 single point in our DFT code, with a search for lower electronic states, 2 runs (230 to 238 atoms): 151 to 320 s each on 16 vCPUs (AMD EPYC).", "RPBE single point in our DFT code, with a search for lower electronic states, 2 runs (230 to 238 atoms): 165 to 215 s each on 16 vCPUs (AMD EPYC, AMD EPYC 9755).", "HSE06-D3(BJ) single point in our DFT code, with a search for lower electronic states (238 atoms): 30 s on one H100.", "ωB97M-V single point in our DFT code, with a search for lower electronic states (238 atoms): 100 s on one H100.", "rev-vdW-DF2 single point of a molecule in our DFT code, with a search for lower electronic states (8 atoms): 15 s on 8 vCPUs (AMD EPYC).", "RPBE single point of a molecule in our DFT code, with a search for lower electronic states (8 atoms): 8 s on 8 vCPUs (AMD EPYC).", "HSE06-D3(BJ) single point of a molecule in our DFT code, with a search for lower electronic states (8 atoms): 18 s on 8 vCPUs (AMD EPYC).", "HSE06-D3(BJ) single point in our DFT code, with a search for lower electronic states (230 atoms): 30 s on one H200.", "rev-vdW-DF2 single points on 3 structures in our DFT code, with a search for lower electronic states (238 atoms): 664 s on 16 vCPUs (AMD EPYC).", "RPBE single points on 3 structures in our DFT code, with a search for lower electronic states (238 atoms): 556 s on 16 vCPUs (AMD EPYC).", "HSE06-D3(BJ) single points on 3 structures in our DFT code, with a search for lower electronic states (238 atoms): 79 s on one H200.", "r²SCAN+rVV10 force constants by finite differences in our DFT code, 4 runs (230 to 238 atoms): 1,555 to 4,988 s each on 16 vCPUs (AMD EPYC).", "r²SCAN+rVV10 force constants by finite differences in our DFT code (8 atoms): 116 s on 8 vCPUs (AMD EPYC)."]}